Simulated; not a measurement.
{"formula": "Ca2ZnSi2O7", "space_group": "P-42_1m", "property": "spin–orbit splittings at the band edges", "method": {"name": "r²SCAN with spin–orbit coupling", "program": "dft", "known_error": "In our tests on 11 semiconductors with no atom heavier than tellurium, r²SCAN's split-off energies were typically 5% under the measured ones (in Carrier and Wei, arXiv:cond-mat/0403409), while its gaps are usually too narrow, and its spin splittings have had only one test against measurement (Sakano et al., arXiv:1205.3005)."}, "notes": ["The bands, and so the gap, were made self-consistent with spin–orbit coupling, with no atom moved.", "Coordinates of k are in the reciprocal axes of the conventional cell.", "The remaining notes are on the crystal's structure and ground state.", "The gap in r²SCAN is typically 20 to 30% too narrow, by our tests."], "values": {"r²SCAN_gap_without_the_coupling_eV": 4.73, "r²SCAN_gap_with_the_coupling_eV": 4.72, "valence_top_at": "near k = (0.01, 0.01, 0.5)", "conduction_bottom_at": "Γ", "valence_spin_splitting_meV": 0, "valence_spin_splitting_coefficient_α_eV_Å": "under 0.05", "conduction_spin_splitting_meV": 0, "conduction_spin_splitting_coefficient_α_eV_Å": "under 0.05"}, "structure": {"cell": {"a": 7.81, "c": 4.991}, "sites": [["Ca", "4e", 0.1679, 0.6679, 0.4964], ["Zn", "2a", 0, 0, 0], ["Si", "4e", 0.359, 0.859, 0.066], ["O", "2c", 0, 0.5, 0.8167], ["O", "4e", 0.3585, 0.8585, 0.7459], ["O", "8f", 0.0824, 0.1852, 0.7797]], "relaxed_in": "r²SCAN", "starting_structure": "a measured one from the Crystallography Open Database"}, "ground_state": {"method": "r²SCAN", "program": "dft", "energy_above_hull_meV_per_atom": 8, "magnetic_order": "none"}, "notes_on_the_results": {"notes": ["Without the coupling, the valence edge at Z has three levels within 224 meV. With it, the second pair of levels there lies 216 meV lower than the first, and the third 231 meV lower. The closest fit to one threefold level has a split-off energy of 21 meV. That doesn't count as a value, since unrelated levels can fit so small an energy by chance.", "Without the coupling, the conduction edge isn't a threefold level that lies clear of the other bands, so it gets no split-off energy.", "Spins at the valence edge: the band's two branches lie within 1 meV of each other. Near Z they have no splitting that is linear in k, or one with a coefficient under 0.05 eV Å.", "Spins at the conduction edge: the band's two branches lie within 1 meV of each other. Near Γ they have no splitting that is linear in k, or one with a coefficient under 0.05 eV Å."]}, "run_times": {"this_property": ["r²SCAN+SOC single point with band energies (24 atoms, 45 k-points, with a search for the band edges): 5.8 min on 16 vCPUs (AMD EPYC)."]}}